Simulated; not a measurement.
{"material": "amorphous Ge₃₉Sb₂₈Se₂₀Te₁₃", "family": "infrared chalcogenide glasses", "design": {"base": "Ge", "second": "Sb", "second_percent": 28, "third": "Se", "third_percent": 20, "fourth": "Te", "fourth_percent": 13}, "nominal_atomic_percent": {"Ge": 39.0, "Sb": 28.0, "Se": 20.0, "Te": 13.0}, "method": "One cell of this glass, which learned potentials quenched from the melt and DFT then relaxed. One cell's values scatter about the glass's. The melts were cooled under a load, which was chosen to bring six trial glasses near their measured densities. So fast a quench leaves more disorder than a real glass has, and the composition may really crystallise or unmix. VASP then calculated the cells in r²SCAN+rVV10 at one k-point, without spin. A cell counts as relaxed if no force is over 0.15 eV/Å. A learned potential proposes how the ions follow a strain or a field, and directions in which it slides are pinned. That can leave one cell's modulus a fifth too high. The moduli are Voigt's averages, an upper bound. Neighbours are counted within 0.4 Å of the sum of their covalent radii but not across four-membered rings, and their means are over the atoms. The mean bond length averages each kind of bond's median. The formation energy is from the elements' crystals and molecules, whose runs had their own cutoff and k-meshes, with no correction. The electrons' responses are plain r²SCAN's. The spectrum is of independent electrons on a finer mesh, with the empty bands raised by HSE06's shift. Tauc's line is fitted where α is 100,000 to 400,000 per cm. The index is at 1550 nm, from that spectrum alone. The index leaves out the defects' absorption, below the Tauc gap or under 0.25 eV in r²SCAN. A nearly gapless cell's index can be a fifth from the others'.", "check_against_measurements": {"summary": "Against measurements on chalcogenide films and glasses, this method's mean error, and its root-mean-square error in a change, were: density 3% low and 4% (32 cases, and 1 with no value); Young's modulus 14% low and 20% (32 cases); index 7% high and 11% (18 cases); dielectric constant κ 4% high and 24% (8 cases, and 2 with no value); Tauc gap 22% low and 29% (27 cases). Over amorphous materials of all sorts, they were 1% high and 2% for 50 bond lengths, and 1% high and 13% for 53 coordination numbers. Between like materials the Tauc gap did no better than predicting no change. There were too few cases to judge dielectric constant κ. No formation energy or thermal conductivity was compared.", "properties": {"density": {"bar": "met", "least_change_taken_as_resolved": "10%"}, "Young's modulus": {"bar": "missed, with an error in a change of 20%, against a bar of 13% and 44% for predicting no change", "least_change_taken_as_resolved": "22%"}, "refractive index": {"bar": "missed, with an error in a change of 11%, against a bar of 3.5% and 22% for predicting no change", "least_change_taken_as_resolved": "13%"}, "mean bond length": {"bar": "missed, with an error in a change of 2.7% among films, against a bar of 2% and 22% for predicting no change", "least_change_taken_as_resolved": "4%"}, "mean coordination number": {"bar": "missed, with an error in a change of 13% (15% among films), against a bar of 10% and 69% for predicting no change", "least_change_taken_as_resolved": "17%"}}, "failed": {"Tauc gap, between like materials": "an error in a change of 29%, against a bar of 9% and 24% for predicting no change"}}, "doubts": ["Its gap in r²SCAN is under 0.25 eV on the spectrum's finer mesh, and defect levels often inflate such a cell's ε∞, which here is 19.2."], "atoms_in_the_cell": {"Ge": 39, "Sb": 28, "Se": 20, "Te": 13}, "density_g_per_cm3": 5.315, "youngs_modulus_gpa": 31.197, "mean_coordination": 3.12, "mean_bond_length_angstrom": 2.63, "formation_energy_ev_per_atom": 0.034, "static_dielectric_constant": 28.243, "refractive_index": 4.7, "tauc_gap_ev": 0.448, "bulk_modulus_gpa": 22.652, "shear_modulus_gpa": 12.278, "electronic_dielectric_constant": 19.16, "hse06_gap_between_levels_at_gamma_ev": 0.633, "failures": [], "structure_from_the_learned_potential": {"cubic_cell_side_angstrom": 14.243, "positions_angstrom": {"Ge": [[10.076, 6.643, 12.068], [3.363, 4.012, 2.417], [12.682, 9.333, 7.08], [2.415, 3.674, 13.291], [5.011, 7.508, 3.591], [1.391, 9.13, 2.14], [11.854, 1.549, 11.238], [1.363, 2.702, 11.259], [7.073, 11.612, 0.542], [7.861, 7.71, 1.002], [12.88, 5.986, 10.928], [4.021, 12.348, 2.111], [11.885, 6.006, 6.86], [0.345, 8.309, 13.385], [5.782, 1.762, 13.663], [5.518, 4.449, 1.193], [3.282, 7.487, 1.787], [8.524, 12.492, 13.029], [9.859, 7.491, 7.074], [6.962, 5.307, 6.295], [7.225, 9.249, 11.321], [11.538, 1.501, 0.379], [4.844, 4.04, 13.036], [14.204, 0.742, 8.633], [4.74, 12.086, 12.121], [6.992, 11.685, 11.342], [8.017, 6.354, 8.262], [10.167, 2.486, 12.859], [7.697, 2.378, 8.686], [14.084, 11.096, 8.185], [3.279, 12.004, 10.046], [8.198, 9.94, 1.881], [6.548, 7.693, 13.162], [1.045, 5.794, 13.093], [6.788, 6.162, 2.506], [11.79, 13.427, 6.268], [12.691, 13.079, 8.498], [1.348, 14.022, 4.924], [6.652, 8.275, 9.119]], "Sb": [[13.817, 13.951, 2.94], [11.12, 3.504, 7.388], [10.799, 13.456, 10.35], [9.798, 0.825, 8.188], [9.334, 4.373, 9.542], [4.692, 10.144, 4.085], [4.792, 12.337, 7.826], [12.319, 8.939, 4.399], [4.373, 6.081, 5.802], [8.707, 5.546, 4.272], [9.071, 4.263, 0.414], [1.784, 0.009, 10.476], [2.811, 8.275, 8.02], [10.783, 11.015, 13.211], [10.023, 13.619, 3.418], [13.96, 12.74, 12.009], [12.232, 11.909, 4.194], [2.631, 3.853, 9.136], [1.628, 10.792, 13.194], [11.975, 1.275, 4.598], [0.901, 6.007, 4.928], [13.747, 1.204, 13.123], [5.215, 9.56, 7.057], [5.659, 1.439, 10.132], [1.484, 10.01, 10.019], [7.405, 11.119, 4.148], [13.149, 3.068, 9.503], [5.198, 4.343, 10.34]], "Se": [[6.672, 13.08, 2.411], [1.556, 5.712, 2.302], [13.556, 8.338, 1.323], [5.048, 10.533, 14.014], [9.398, 13.192, 6.417], [1.231, 6.044, 10.704], [9.62, 9.109, 11.598], [7.032, 2.918, 6.443], [10.529, 10.183, 1.449], [7.7, 5.758, 12.201], [6.338, 2.222, 1.702], [10.526, 9.55, 8.054], [12.545, 5.929, 4.498], [4.165, 7.122, 13.728], [12.857, 8.408, 11.775], [1.374, 11.454, 1.606], [9.174, 8.096, 4.801], [11.048, 13.517, 0.976], [13.049, 4.88, 13.194], [13.671, 7.257, 7.858]], "Te": [[11.114, 3.276, 2.194], [10.318, 6.846, 0.576], [8.101, 0.849, 12.451], [3.885, 3.412, 4.849], [0.716, 1.846, 6.406], [1.099, 8.885, 4.771], [4.391, 7.509, 10.217], [1.945, 2.224, 1.179], [1.693, 11.94, 6.517], [3.924, 14.057, 13.675], [3.816, 1.41, 8.043], [7.416, 12.337, 8.944], [3.785, 14.2, 4.151]]}}, "structure_relaxed_by_dft": {"cubic_cell_side_angstrom": 14.361, "positions_angstrom": {"Ge": [[10.409, 6.745, 12.475], [3.305, 4.086, 2.435], [12.666, 9.453, 7.151], [2.462, 4.016, 13.261], [4.754, 7.462, 3.553], [1.435, 9.122, 2.209], [12.08, 1.675, 11.291], [1.426, 3.552, 10.956], [7.142, 11.473, 0.423], [7.968, 7.734, 1.173], [12.811, 6.044, 11.176], [4.032, 12.468, 1.936], [11.814, 6.089, 6.997], [0.255, 8.504, 13.527], [5.919, 1.949, 13.81], [5.578, 4.452, 1.36], [3.084, 7.254, 1.617], [8.551, 12.644, 13.155], [9.769, 7.537, 7.163], [6.952, 5.215, 6.429], [7.351, 9.147, 11.372], [11.81, 1.488, 0.27], [4.874, 4.516, 13.245], [0.083, 0.753, 8.707], [4.757, 12.006, 12.228], [7.072, 11.595, 11.49], [7.97, 6.306, 8.426], [10.453, 2.724, 12.955], [7.803, 2.295, 8.774], [14.182, 11.223, 8.198], [3.238, 12.026, 10.129], [8.22, 9.995, 2.017], [6.973, 7.664, 13.281], [1.019, 6.074, 13.268], [6.707, 6.265, 2.636], [11.919, 13.604, 6.315], [12.852, 13.251, 8.568], [1.356, 14.176, 4.93], [6.627, 8.337, 9.159]], "Sb": [[13.863, 14.113, 3.002], [11.096, 3.557, 7.422], [11.021, 13.619, 10.467], [9.938, 0.776, 8.236], [9.37, 4.33, 9.639], [4.527, 10.122, 4.05], [4.791, 12.316, 7.944], [12.343, 8.98, 4.456], [4.387, 6.027, 5.819], [8.62, 5.543, 4.343], [9.402, 4.313, 0.628], [1.995, 0.089, 10.549], [2.78, 8.302, 7.862], [10.614, 10.937, 13.348], [10.137, 13.742, 3.424], [14.089, 12.845, 12.044], [12.36, 12.011, 4.251], [3.289, 4.073, 9.027], [1.56, 10.995, 13.36], [12.006, 1.362, 4.577], [0.742, 6.061, 5.192], [14.03, 1.144, 13.151], [5.168, 9.639, 6.925], [5.87, 1.35, 10.367], [1.496, 9.992, 9.906], [7.184, 11.271, 4.164], [13.299, 3.115, 9.411], [5.674, 4.247, 10.609]], "Se": [[6.616, 13.06, 2.273], [1.373, 5.668, 2.593], [13.668, 8.385, 1.371], [4.997, 10.448, 14.149], [9.506, 13.259, 6.498], [1.07, 6.071, 10.777], [9.77, 9.026, 11.55], [7.002, 2.802, 6.565], [10.537, 10.32, 1.536], [8.12, 5.658, 12.561], [6.417, 2.261, 1.821], [10.445, 9.654, 8.029], [12.531, 5.971, 4.629], [4.689, 7.007, 13.435], [12.934, 8.513, 11.865], [1.26, 11.48, 1.587], [9.064, 8.082, 4.885], [10.927, 13.756, 0.902], [13.231, 4.987, 13.407], [13.588, 7.358, 8.015]], "Te": [[11.791, 3.316, 2.099], [10.463, 6.893, 0.938], [8.301, 1.296, 12.503], [3.877, 3.353, 4.834], [0.858, 1.879, 6.463], [0.883, 8.974, 4.846], [4.283, 7.567, 10.199], [2.023, 2.381, 0.922], [1.632, 12.048, 6.43], [4.1, 14.088, 13.791], [3.872, 1.36, 8.289], [7.42, 12.356, 9.067], [3.786, 14.344, 4.059]]}}, "run_times": ["melt and quench on a learned NEP in LAMMPS, and an anneal on PET-MAD-S 1.6, 6 runs (100 atoms): 1,169 to 2,449 s each on 4 vCPUs (AMD EPYC).", "r²SCAN+rVV10 relaxation in VASP, 6 runs (100 atoms): 470 to 2,065 s each on 16 vCPUs (AMD EPYC, Intel Xeon).", "r²SCAN response to a field in VASP, 2 runs (100 atoms): 2,005 to 2,971 s each on 16 vCPUs (AMD EPYC).", "r²SCAN+rVV10 force constants in VASP, 2 runs (100 atoms): 447 to 687 s each on 16 vCPUs (AMD EPYC, Intel Xeon).", "r²SCAN+rVV10 elastic constants in VASP, 6 runs (100 atoms): 681 to 1,031 s each on 16 vCPUs (AMD EPYC, Intel Xeon).", "HSE06 levels in VASP, 4 runs (100 atoms): 158 to 217 s each on 16 vCPUs (AMD EPYC).", "r²SCAN optical spectrum in VASP, 4 runs (100 atoms): 337 to 696 s each on 16 vCPUs (Intel Xeon).", "r²SCAN response to a field in VASP, with no result, 2 runs: 78 to 5,559 s each on 16 vCPUs (AMD EPYC)."]}